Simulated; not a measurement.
{"formula": "K3Sc2US6", "space_group": "C2/m", "property": "refractive index and optical absorption", "method": {"name": "r²SCAN by independent particles, moved to HSE06's gap, without excitons, local fields, phonons or spin–orbit coupling", "program": "dft", "known_error": "We have no test on magnets, and in our tests on 54 other crystals with direct gaps over 1.2 eV, it missed the refractive index measured below the gap by 3% on average."}, "notes": ["Spin–orbit coupling, which is left out, splits a partly filled f shell, and may change the gap and this spectrum markedly.", "The onsets share the error of HSE06's gap. We have no test on such magnets, and in our tests on four magnetic dioxides of actinides HSE06 missed the measured gap by 0.3 eV on average.", "The remaining notes are on the crystal's structure and ground state.", "A partly filled 5f shell has several states in r²SCAN, and a calculation can end in one that is up to 0.1 eV per atom above the lowest, with another gap and another ranking of the magnetic orders.", "The ground state's moments on uranium are the spins alone, without the orbital moments that spin–orbit coupling brings. The real moments on uranium, and their order, may be quite different, or they may vanish.", "r²SCAN puts the filled 5f levels of uranium too high and the empty ones too low, so the real gap may be much wider than r²SCAN's.", "r²SCAN can choose the wrong magnetic order, or give one to a crystal that really has none."], "caution": "Some of these results are doubtful; see the notes after them.", "values": {"refractive_index_at_long_wavelengths": 2.59, "electronic_permittivity": 6.7, "refractive_index_at_589_nm": 1.99, "refractive_index_at_589_nm_by_polarisation": {"at 25° from b": 1.78, "at 26° from a": 2.01, "nearly perpendicular to the ab plane": 2.19}, "birefringence_at_long_wavelengths": 0.615, "birefringence_at_589_nm": 0.407, "abbe_number": null, "onset_of_direct_absorption_at_1_per_μm_eV": 1.03, "onset_above_band_gap_eV": 0.01, "onset_of_direct_absorption_at_10_per_μm_eV": 1.18, "direct_absorption_at_589_nm_per_μm": 5.5, "efficiency_of_an_ideal_solar_cell_0.5_μm_thick_by_direct_absorption_percent": 28.8}, "structure": {"cell": {"a": 6.829, "b": 11.827, "c": 7.648, "beta": 107.36}, "sites": [["K", "2a", 0, 0, 0], ["K", "4g", 0, 0.3357, 0], ["Sc", "4h", 0, 0.167, 0.5], ["U", "2d", 0, 0.5, 0.5], ["S", "4i", 0.2146, 0, 0.697], ["S", "8j", 0.2417, 0.3245, 0.6977]], "relaxed_in": "r²SCAN", "starting_structure": "a calculated one from the Alexandria database"}, "ground_state": {"method": "r²SCAN", "program": "dft", "energy_above_hull_meV_per_atom": 14, "magnetic_order": "antiferromagnetic"}, "notes_on_the_results": {"notes": ["Every transition is moved up by 0.76 eV, which makes the least direct gap 1.03 eV, as in HSE06. That is also its band gap, to within 0.02 eV.", "The transition across r²SCAN's least direct gap is weak: its Kane energy 2|p|²/m is 0.05 eV, as a mean over polarisations. The first transition at that point whose mean Kane energy is 1 eV or more lies 2.76 eV higher.", "The polarisations' onsets lie close together: their spread, from where one reaches 1 per μm to where all do, is 0.07 eV.", "Up to 8 eV, the mean ε₂, smoothed by 0.1 eV, has peaks of 6.0 at 1.3 eV, 7.0 at 4.3 eV and 6.4 at 6.2 eV.", "Light of 589 nm lies above the direct gap, so the index there is the real part of a complex one, which we haven't tested and which can change fast with the wavelength. The mean index rises by 0.4637 from 656 to 486 nm, for an Abbe number of 2.1, which doesn't count, since the crystal absorbs at or near those wavelengths.", "Sunlight (AM1.5G) offers 47.0 mA/cm² above the band gap of 1.02 eV, of which a film 500 nm thick on a mirror, with no reflection at its front, absorbs 42.8. With only the radiative loss of a perfect absorber with that gap, a film's efficiency would be 28.8%. That is as uncertain as the absorption near the edge.", "The shift exceeds the gap that it corrects, so the strength of the absorption near the edge is uncertain. Where that absorption is strong, the index is uncertain too, even at long wavelengths. In a magnet one shift for all transitions is crude, and those within an ion's own shell, which colour many such crystals, are missing. With uranium, spin–orbit coupling could lower the edge by anything from almost nothing to about 1.2 eV, and no value from this spectrum is corrected for that. If p, d or f levels of uranium form a band edge, spin–orbit coupling mixes them, which can brighten a weak or forbidden transition, though not one that parity forbids. r²SCAN misplaces the f levels of uranium, so the transitions from or to them are unreliable."]}, "run_times": {"this_property": ["HSE06 single point with band energies, with its SCF unconverged, 3 runs (24 atoms, 18 k-points, bands at 7 k-points, spin-polarised): 2.1 to 10 min each on 32 vCPUs (Intel Xeon), summing to 17 min.", "HSE06 single point with band energies (24 atoms, 18 k-points, bands at 7 k-points, spin-polarised): 37 min on 32 vCPUs (Intel Xeon).", "PBEsol+U single point, with its SCF unconverged (24 atoms, 6 k-points, spin-polarised): 12 min on 4 vCPUs (Intel Xeon).", "PBEsol+U single point, 2 runs (24 atoms, 6 k-points, spin-polarised): 16 s to 18 min each on 4 vCPUs (Intel Xeon).", "PBEsol+U search for the lowest filling of the orbitals (24 atoms, 6 k-points, spin-polarised, light settings): 7.2 min on 4 vCPUs (Intel Xeon).", "r²SCAN single point with independent-particle optics, with its SCF unconverged, 4 runs (24 atoms, 180 k-points, spin-polarised): from 7.0 min to 30 min (both of those: 1 k-point for the optics, 74 empty bands) on 16 vCPUs (Intel Xeon), summing to 60 min.", "r²SCAN single point with independent-particle optics, 2 runs (24 atoms, 180 k-points, spin-polarised): 13 min (1 k-point for the optics, 74 empty bands) and 61 min (152 empty bands, k·p interpolation between the k-points) on 32 vCPUs.", "Together these used 87 vCPU-hours."]}}